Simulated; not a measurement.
{"formula": "NiPt4Au", "space_group": "P4/mmm", "property": "magnetic moments under pressure", "method": {"name": "r²SCAN, from cells of slightly less and more volume with the shape and atoms relaxed, at 0 K", "program": "dft", "known_error": "In our tests of r²SCAN on three strongly magnetic metals, the net moment's fall with pressure was within 12% of the measured one in two of them, but three times too small in YFe₂, and in 29 crystals whose d ln m/d ln V was 1 or more, another meta-GGA found no magnetic order in half, and typically differed by a factor of two in the rest."}, "notes": ["The values leave out spin–orbit coupling.", "The remaining notes are on the crystal's structure and ground state.", "r²SCAN can give a metal moments that are too large, or that the real one lacks, and can choose the wrong order."], "structure": {"cell": {"a": 2.767, "c": 11.696}, "sites": [["Ni", "1a", 0, 0, 0], ["Pt", "2g", 0, 0, 0.3186], ["Pt", "2h", 0.5, 0.5, 0.146], ["Au", "1d", 0.5, 0.5, 0.5]], "relaxed_in": "r²SCAN", "starting_structure": "a calculated one from the Alexandria database"}, "values": {"log_moment_slope_with_log_volume": 0.48, "hydrostatic_bulk_modulus_GPa": 234}, "ground_state": {"method": "r²SCAN", "program": "dft", "energy_above_hull_meV_per_atom": 31, "magnetic_order": "ferromagnetic"}, "notes_on_the_results": {"notes": ["With 2% less and more volume (steps of 0.02 in ln V), and the shape and atoms relaxed, in the same magnetic order, the pressure changes by +4.93 and −4.41 GPa, which is a bulk modulus of 234 GPa. Each 1% of volume changes a by 0.29% and c by 0.42%.", "The integral of the spin density's size, which is 0.38 μB per atom, changes by −1.04% when squeezed and by +0.89% when stretched, so d ln m/d ln V is 0.48. The net moment changes by −0.015 and +0.012 μB per formula unit."]}, "run_times": {"this_property": ["r²SCAN relaxation in a fixed cell, 7 runs (6 atoms, 972 k-points, spin-polarised): from 11 s to 33 s (both of those: 2 steps) on 16 vCPUs, summing to 1.9 min."]}}